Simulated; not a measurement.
{"formula": "ZrCo4Zn", "space_group": "F-43m", "property": "electric field gradients and quadrupole couplings", "method": {"name": "r²SCAN", "program": "dft", "known_error": "In our tests on 74 crystals, none a known magnet or with a U, 83 quadrupole couplings lay typically 10% from the measured ones, but small ones can be far off, and in four salts with nearly degenerate d orbitals Fe's Mössbauer splittings were mostly 1.6 to 3 times too large."}, "notes": ["The gradients are for atoms at rest. Vzz is the tensor's principal value of largest size. A coupling is the size of eQVzz/h, for the isotope's tabulated quadrupole moment Q (Stone, IAEA, INDC(NDS)-0833, 2021).", "The gradients are those of the magnetic state, whose order, uneven filling of the orbitals or slight distortion can give a site a gradient or an asymmetry that the structure's symmetry forbids. Where it makes a site's atoms differ, the largest is given. An NQR line leaves out the hyperfine field of that order, which would split it.", "The remaining notes are on the crystal's structure and ground state.", "r²SCAN puts the magnetic metals Cr, Fe and Co too low in energy beside many of their compounds, so one that has been made can seem unstable, most of all where that element is among its competing phases.", "r²SCAN can give a metal moments that are too large, or that the real one lacks, and can choose the wrong order."], "structure": {"cell": {"a": 6.778}, "sites": [["Zr", "4a", 0, 0, 0], ["Co", "16e", 0.6252, 0.6252, 0.6252], ["Zn", "4c", 0.25, 0.25, 0.25]], "relaxed_in": "r²SCAN", "starting_structure": "a calculated one, made by putting other elements into a structure from the Materials Project or the Crystallography Open Database and relaxing it with the learned potential PET-OMat"}, "values": {"sites": {"Zr": {"Vzz_1e21_V_per_m2": 0.0}, "Co": {"Vzz_1e21_V_per_m2": -3.98, "asymmetry": 0.0, "Vzz_axis": "along ⟨111⟩", "isotope": "59Co", "quadrupole_coupling_size_MHz": 40.4, "highest_NQR_line_MHz": 8.65}, "Zn": {"Vzz_1e21_V_per_m2": 0.0}}}, "ground_state": {"method": "r²SCAN", "program": "dft", "energy_above_hull_meV_per_atom": 14, "magnetic_order": "ferromagnetic"}, "notes_on_the_results": {"notes": ["Among the atoms of Co, Vzz lies along 4 different directions.", "By Löwdin's projections, Co's d orbitals hold 7.81 electrons, and dxy + dx²−y² − (dxz + dyz)/2 − dz² is +0.09, with z along the axis of Vzz. These counts move charge from anions to cations, so they compare only between sites with like neighbours, and to about 0.03 electron. A positive imbalance makes Vzz more positive, but uneven p orbitals, which aren't counted, often outweigh it."]}, "run_times": {"this_property": ["r²SCAN single point with electric field gradients (6 atoms, 17×17×17 k-mesh, spin-polarised): 40 s on 16 vCPUs (AMD EPYC).", "r²SCAN single point with electric field gradients (6 atoms, 13×13×13 k-mesh, spin-polarised): 71 s on 4 vCPUs (AMD EPYC).", "r²SCAN single point (6 atoms, 11×11×11 k-mesh, spin-polarised): 55 s on 4 vCPUs (AMD EPYC).", "Together these used 19 vCPU-minutes."]}}